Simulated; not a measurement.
{"formula": "CuMgVO4", "space_group": "Cmcm", "property": "large polarons", "method": {"name": "r²SCAN, by Fröhlich's model and Feynman's solution of it, from the band masses, the Born charges and the vibrations at Γ", "program": "dft", "known_error": "In our tests on six simple semiconductors and halides, the electrons' coupling lay within 20% of the value that follows from measurements in five (listed by Devreese, arXiv:cond-mat/0004497) and was half of it in CuCl (whose measured phonon we took from memory), and holes, edges of d or f bands and compounds of Pb, Bi or Po weren't tested."}, "notes": ["Masses are in electron masses, at the polar phonons' energy from each band edge, and α is the Fröhlich coupling. The model leaves out short-range forces, which can trap a carrier whatever its α.", "Here k is in the reciprocal vectors of the cell that is given.", "The remaining notes are on the crystal's structure and ground state.", "r²SCAN binds monovalent Cu in oxides too weakly against divalent Cu and the metal, by about 0.1 eV for each Cu atom in our test against measurement. So it makes Cu₂O unstable against CuO and Cu, though the real one is stable.", "r²SCAN puts Cu's and Ag's filled d levels too high, so such a compound's gap is typically 0.8 to 1.5 eV too narrow, and can close."], "caution": "Some of these results are doubtful; see the notes after them.", "structure": {"cell": {"a": 5.7, "b": 8.624, "c": 6.246}, "sites": [["Cu", "4c", 0, 0.3362, 0.25], ["Mg", "4a", 0, 0, 0], ["V", "4c", 0, 0.6436, 0.25], ["O", "8f", 0, 0.2412, 0.5299], ["O", "8g", 0.2479, 0.0231, 0.25]], "relaxed_in": "r²SCAN", "starting_structure": "a calculated one from the Materials Project"}, "values": {"electron_frohlich_coupling": 5.05, "electron_polaron_binding_meV": 271, "electron_polaron_mass_m_e": 26, "hole_frohlich_coupling": 4.31, "hole_polaron_binding_meV": 222, "hole_polaron_mass_m_e": null, "mean_longitudinal_polar_phonon_meV": 49}, "ground_state": {"method": "r²SCAN", "program": "dft", "energy_above_hull_meV_per_atom": 19, "magnetic_order": "none"}, "notes_on_the_results": {"notes": ["ε∞ is 5.44 and ε₀ is 12.3, and 1/ε∞ − 1/ε₀, as a mean over directions, is 0.106. The longitudinal polar modes that screen most lie between 8 and 111 meV. One mean stands for them only roughly.", "Electrons, at Γ: the conductivity mass is 6.0, and α uses ⟨√m⟩² = 6.5. Summed over the polar modes, α is 5.05, and with a mean phonon of 50 meV the length √(ħ/2mω) is 3.4 Å. The polaron is bound by 271 meV, and its mass is 26. By direction and band, the masses run from about 3.1 to 14 or more, so one mass stands for them only roughly. So heavy a carrier, with so short a length, may really be a small polaron, which this model doesn't describe. The band is no ellipsoid, and by a rough estimate its warping could change the polaron's mass by a tenth to a fifth.", "Holes, at a point near k = (0, 1, 0.4): the conductivity mass is 3.6, and α uses ⟨√m⟩² = 4.4. Summed over the polar modes, α is 4.31, and with a mean phonon of 48 meV the length √(ħ/2mω) is 4.2 Å. The polaron is bound by 222 meV, and its mass is 12. With the band's anisotropy, the coupling adds to the polaron's mass, to first order, as α = 4.82 would in a round band. By direction and band, the masses run from about 2.0 to 16 or more, so one mass stands for them only roughly. So heavy a carrier, with so short a length, may really be a small polaron, which this model doesn't describe. By another interpolation of the bands, summed over the whole zone with any other valleys, the conductivity mass is about 3.2 instead, so the polaron's mass counts as no value.", "Each band within 0.12 eV of an edge is calculated out to 0.4 Å⁻¹ from it, and interpolated smoothly between the calculated directions. The conductivity mass is from the carriers' mean squared speed in those bands, by Boltzmann's weights. Their kT is set to two fifths of the phonons' energy, so that a parabolic band's current would be carried at that energy.", "For the coupling and the range of masses, a band is taken as a parabola in each direction, which understates α and the polaron's mass where it flattens further out. Where it doesn't reach the phonons' energy, the parabola is fitted where it comes nearest to that, and is rough. In the coupling, a split-off band counts by its Boltzmann factor at 300 K, or is left out if it's over 0.04 eV away and flat in some direction. A polaron's mass is the conductivity mass times the factor that Feynman's whole solution gives for the ellipsoid that best fits its band.", "With so narrow a calculated gap, ε∞ and a light band's mass can be far off, and the polarons' values with them."]}, "run_times": {"this_property": ["r²SCAN DFPT Γ-point phonons, permittivity and Born charges with their ground state (14 atoms, 128 k-points, further k-points of its own for the field's response): 36 s on 16 vCPUs (AMD EPYC).", "r²SCAN single point with band energies, 2 runs (14 atoms, 60 k-points): 11 s (bands at 56 k-points) and 42 s (bands at 169 k-points) on 4 vCPUs.", "r²SCAN single point with band energies (14 atoms, 60 k-points, bands at 105 k-points): 7 s on 16 vCPUs (AMD EPYC).", "Together these used 15 vCPU-minutes."]}}